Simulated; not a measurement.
{"film": "amorphous In–Ga oxide (In:Ga = 3:1)", "defect": "one added H", "method": "Plane-wave PAW DFT in VASP 6.6.1, with the potentials In_d, Ga_d_GW, Zn, O and H, at 450 eV, in a periodic amorphous cell of about 72 metal atoms, made self-consistent at the one k-point (¼, ¼, ¼). Each run begins with a rough one in PBEsol, which in a charged cell gives a BRMIX warning, as it starts from neutral atoms. Every run is a single point at a structure that r²SCAN relaxed in our DFT code, in a cell that a learned potential had quenched. A defect's structure is a minimum from a search about one site. It needn't be the lowest there, nor its charge the stable one. The cell has one defect for about 100 O, and a uniform background cancels any charge. Its O are matched to the perfect film's by the least movement, which also names any vacant site, and a distance from the defect is from the nearest of that site and its H. r²SCAN and LAK are meta-GGAs, and HSE06 is a screened hybrid. A quadrupole coupling, as NMR sees it, is C_Q = eQV_zz/h, where V_zz is the largest principal value in size of the electric field gradient at the nucleus, with the atoms at rest and no spin. η is that tensor's asymmetry, from 0 to 1, and near 1 the sign of C_Q means little. Q is 2.85783 for ²H, −25.58 for ¹⁷O, 772 for ¹¹⁵In, 107 for ⁷¹Ga and 122 for ⁶⁷Zn, in mb (Pyykkö, Mol. Phys. 116, 1328, 2018), the last good to 8%. The cores are frozen, so their polarisation is left out. The atoms described are any H, any hydroxyl's O, the nearest metal to any H on metal and, where electrons are trapped, the nearby metal or pair of metals whose spheres gain most s electrons in r²SCAN. Beside an H, those must also match the metals that hold the electrons in our DFT code. If that leaves no O or no metal, the most changed one is added, which is that within 4 Å whose 1s level the defect moves most, up or down. In, Ga and Zn count as bonded to O within 2.65, 2.35 and 2.5 Å, and to H within 2.45, 2.2 and 2.25, and H to O within 1.3.", "film's_making": "The film is modelled by 8 cubic, periodic and stoichiometric cells of 180 atoms, with no surface and no hydrogen of their own. A learned potential cooled each from a melt, at 10 K/ps from 1,900 to 700 K, at no pressure. r²SCAN relaxed the cells to zero pressure, though a cube keeps a shear stress of about 1 GPa, and aged them: it put a vacancy (neutral, and +2) or a proton at each O, or a hydride beside each metal atom, relaxed, undid that and relaxed again, and kept any form that was over 0.04 eV lower with no O–O or metal–metal bond. A wider search can still find lower ones. A sputtered or ALD film isn't made so, and its structure may differ.", "known_errors": "Against PySCF's r²SCAN with all electrons in 11 small molecules, the gradients at In, Ga and Zn were on average 10 to 12% too small with the usual potentials, and 2 to 4% with semicore ones, which free the next s and p shells. With either they were about 4% too small at O, and 3% too large at H. In four cells of amorphous InGaZnO₄, semicore potentials raised In's by 10%, Ga's by 9% and Zn's by 4%. No value here is corrected for that. In five defects' cells with the usual potentials, a cutoff of 600 eV or four k-points moved an element's in r²SCAN by under 1% on average. No larger cell was tried, and no second code has repeated a film.", "lab_check": "Against seven measured couplings of Zn, Ga and O in crystalline oxides and hydroxides, r²SCAN's median miss was 20%, which misses our bar of 15%, LAK's 20% and HSE06's 18%. r²SCAN's were 20 to 26% too small at three Ga, 43% at the one Zn, and up to 17% too large at three O. With semicore potentials, which we tried afterwards, its median miss was 18%. We found none at In or H, or in a film.", "series": "Quadrupole couplings: added H atoms in amorphous In–Ga oxide (In:Ga = 3:1)", "cell": {"name": "cell 6, site 129", "atoms_with_no_defect": "In54 Ga18 O108", "side_Å": 13.28, "film's_density_g/cm³": 6.51}, "charge": "+1", "hydrogen_is": "a hydroxyl", "atoms_within_4_Å_of_the_defect_or_described_below,_by_their_numbers_in_this_cell,_xyz_in_Å": "H 180: 0.00 0.00 0.00; O 112: 0.40 -0.81 0.38; O 150: -0.66 1.74 -0.65; In 50: -0.49 0.44 2.32; O 129: -2.21 0.03 1.08; O 98: 1.30 1.42 1.63; In 51: 1.17 1.64 -1.57; In 42: -0.46 -2.35 -1.01; In 47: 2.62 -0.17 1.02; In 4: -2.55 0.79 -1.21; O 94: -1.94 -1.19 -2.10; O 165: 2.84 0.42 -1.18; O 179: 0.08 0.53 -3.17; O 91: 1.29 -2.08 -2.15; O 102: -0.52 -1.74 3.04; In 14: -1.47 3.18 0.61; O 92: -1.75 -3.09 0.53; O 130: -1.76 2.20 2.54; O 115: 3.11 -2.22 0.84; In 38: -3.24 -1.77 1.30; O 87: 0.76 -3.86 0.03; In 37: -0.15 -3.47 1.85; Ga 68: -1.10 -0.73 -3.74", "nuclei": [{"nucleus": "²H of atom 180", "is": "a hydroxyl's H", "neighbours_(and_how_many_O_each_metal_has)": "nearest O at 0.977 and 1.97 Å; its O has In at 2.24 Å (6 O), In at 2.40 Å (6 O), In at 2.47 Å (6 O)", "C_Q_MHz": {"r²SCAN": 0.259, "LAK": 0.258, "HSE06": 0.26}, "η": {"r²SCAN": 0.04, "LAK": 0.04, "HSE06": 0.04}}, {"nucleus": "¹⁷O of atom 112", "is": "a hydroxyl's O", "neighbours_(and_how_many_O_each_metal_has)": "In at 2.24 Å (6 O), In at 2.40 Å (6 O), In at 2.47 Å (6 O); H at 0.977 Å", "from_the_defect_Å": 0.98, "in_the_perfect_film": "In at 2.19 Å (6 O), In at 2.23 Å (6 O), In at 2.29 Å (6 O), In at 2.36 Å (6 O)", "moved_from_there_Å": 0.58, "in_the_perfect_film_in_r²SCAN": {"C_Q_MHz": -2.72, "η": 0.22}, "C_Q_MHz": {"r²SCAN": -5.94, "LAK": -6.33, "HSE06": -5.9}, "η": {"r²SCAN": 0.76, "LAK": 0.67, "HSE06": 0.8}}, {"nucleus": "¹¹⁵In of atom 37", "is": "the most changed metal within 4 Å", "neighbours": "O at 2.05, 2.08, 2.11, 2.13 and 2.33 Å; nearest metal Ga at 2.99 Å", "from_the_defect_Å": 3.94, "in_the_perfect_film": "O at 2.09, 2.12, 2.14, 2.15, 2.30 and 2.36 Å; nearest metal In at 2.94 Å", "moved_from_there_Å": 0.29, "in_the_perfect_film_in_r²SCAN": {"C_Q_MHz": 170, "η": 0.58}, "C_Q_MHz": {"r²SCAN": 205, "LAK": 202, "HSE06": 214}, "η": {"r²SCAN": 0.5, "LAK": 0.49, "HSE06": 0.53}}], "other_atoms_within_4_Å": {"columns": "the atom (and its neighbours), its distance from the defect in Å, C_Q in MHz in the perfect film in r²SCAN, the same here in r²SCAN, LAK and HSE06, and η here in r²SCAN", "rows": ["O 150 (In3) 1.97 5.89 5.32 4.92 5.59 0.35", "In 50 (6 O) 2.41 242 -147 -147 -155 0.39", "O 129 (In4) 2.47 1.51 -1.94 -1.81 -2.05 0.49", "O 98 (In3) 2.52 4.44 5.31 4.93 5.63 0.46", "In 51 (5 O) 2.55 -258 -197 -196 -206 0.47", "In 42 (6 O) 2.60 148 -116 -117 -122 0.86", "In 47 (6 O) 2.82 -166 -196 -195 -208 0.50", "In 4 (6 O) 2.93 -125 -131 -129 -139 0.73", "O 94 (In3Ga) 3.10 1.59 1.64 1.58 1.69 0.23", "O 165 (In4) 3.11 1.55 1.78 1.68 1.88 0.44", "O 179 (In2Ga) 3.22 4.94 4.90 4.58 5.12 0.70", "O 91 (In3Ga) 3.26 -2.35 -2.40 -2.18 -2.57 0.81", "O 102 (In3Ga) 3.54 -1.09 -1.05 -0.97 -1.12 0.38", "In 14 (5 O) 3.56 -287 -256 -254 -270 0.53", "O 92 (In3Ga) 3.59 -1.80 1.59 1.59 1.62 0.73", "O 130 (In4) 3.80 -1.97 1.70 1.62 1.76 0.89", "O 115 (In2Ga) 3.91 5.48 5.56 5.11 5.83 0.48", "In 38 (5 O) 3.91 236 259 258 269 0.68", "O 87 (In4) 3.93 -2.01 -2.74 -2.58 -2.89 0.30", "Ga 68 (4 O) 3.96 25.1 -22.4 -22.5 -23.3 0.80"]}, "run_times": ["r²SCAN ground state, with core levels and field gradients, in VASP, 2 runs (180 to 181 atoms): 853 to 885 s each on 16 vCPUs (AMD EPYC).", "LAK ground state, with core levels and field gradients, in VASP (181 atoms): 1,062 s on 16 vCPUs (AMD EPYC).", "HSE06 ground state, with core levels and field gradients, in VASP (181 atoms): 3,060 s on 16 vCPUs (AMD EPYC)."]}